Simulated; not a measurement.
{"property": "capture of carriers at a defect's level", "host": "4H-SiC", "formula": "SiC", "space_group": "P6_3mc", "defect": "N on a site of C next to O on a site of C", "symbol": "N_C–O_C", "level": "(+3/+2)", "lies_on": "the hexagonal site of C and the hexagonal site of C", "series": ["Capture at the levels of N_C–O_C in 4H-SiC", "Capture at the (+3/+2) level of N_C in 4H-SiC, alone and with a neighbouring defect", "Capture at the (+3/+2) level of O_C in 4H-SiC, alone and with a neighbouring defect"], "method": "Every value is calculated by DFT, and not measured, in our plane-wave PAW DFT code. Each is under its method's name: the screened hybrid HSE06; DD-r²SCAN, which is r²SCAN with a share of 1/ε∞ = 0.151 of unscreened exact exchange; the middle-range hybrid HISS; or plain r²SCAN, whose gap is too narrow. The cell has 160 sites, on r²SCAN's lattice, with a shifted 2×2×2 k-mesh and smooth cutoffs centred on 510 eV (HSE06 and HISS) and 540 eV (DD-r²SCAN and r²SCAN). Each charge's start came from a search of many sites, shapes and spins in r²SCAN and HSE06, on an earlier build. HSE06 relaxed those starts. To find two states that a downhill path joins, one charge's structure is then given the other charge and relaxed. Each method relaxed both states at those spins, and followed each along the line through the minima, with closed shells kept unpolarised. Lower electronic states were searched for at both minima's structures, and not at the other points. The points take a looser SCF tolerance than the default, which moved a test's energy by under 0.2 meV. Where the carrier leaves its orbital on the defect, the difference of the two curves is extended as a straight line. Levels have Kumagai and Oba's correction (Phys. Rev. B 89, 195205), and count from that method's own band edges. The ions beyond the cell are added, as a second vibration that a point charge displaces, to the relaxation energies, Huang–Rhys factors, light, barriers and cross-sections. Cross-sections follow Alkauskas, Yan and Van de Walle (Phys. Rev. B 90, 075202), on each method's anharmonic curves. All take HSE06's electron–phonon coupling with the bands within 26 meV of the edge, uncorrected for the cell's charge, and a point charge's Sommerfeld factor at HSE06's harmonic mean mass. That analysis is by our own code. There is no spin–orbit coupling, dispersion term, vibrational entropy or narrowing of the gap by vibrations.", "lab_check": {"result": "This kind missed most of the marks that were set before it was compared with measurements. Only its levels passed. The figures are HSE06's, mostly for Si, Ge and GaN, and no gate oxide or silicon nitride was checked.", "levels": "Passed in HSE06 and DD-r²SCAN, and missed in the other two. 55 of 57 were found, and missed by 0.13 eV on average (10% of the gap), and by up to 0.67. DD-r²SCAN's missed by 0.13, HISS's by 0.18 and r²SCAN's by 0.28. Differences within a host missed by 0.14 eV, which is 90% of their mean size, though those over 0.2 eV had the right sign in 93% of pairs. The only three in oxides (Ga₂O₃ and ZnO) were all about 0.4 eV too shallow (34 to 71% of their depth). HSE06's gaps of GaN and AlN are 8% too narrow, and the other hybrids' 5 to 16% too wide. Oxides' gaps may be further off.", "relaxation_energies": "Missed. 20 were too large by 0.17 eV on average (53% of the measured mean), as an offset and not a factor, and the other hybrids' were larger still. In GaN about 0.07 eV of that comes from how the measured ones are defined. Changes within a host were good to 28%, and those over 0.1 eV had the right sign in 96% of pairs. Ten phonon energies were 37% too low, largely as they leave out the ions beyond the cell.", "light": "Missed. All 16 energies were too low, by 0.45 eV on average (17%; DD-r²SCAN's missed by 12% and HISS's by 11%) and by up to 1.3 in ZnO, though changes over 0.2 eV within a host all had the right sign. Ten widths in GaN were within 11% on average, but their order was unreliable.", "cross_sections": "Missed badly. 30 of 44 got a value. The 16 that release under three times their relaxation energy were off by a median factor of 10, and by up to 10⁵. The other 14 were off by a median factor of about 6,000, and by up to 10¹⁰ or more, nearly all too low, as were all 7 at attractive centres.", "barriers": "Missed. The cross-sections' own had a value for only 11, which missed by 0.02 eV on average, or as much as their size. Of the 16 classical barriers on the curves, 8 were under 0.1 eV, and the rest were 0.12 to 2.3 eV. So a high barrier or a small cross-section here doesn't show that the real capture is slow."}, "known_error": "A random sample, of 69 levels of 25 defects, was repeated in HSE06 in a cell about twice as large, at one k-point. In gaps over 2 eV the levels moved by 0.3% of the gap on average, the relaxation energies by 1.5% of their mean and the barriers by 5% of theirs. In narrower gaps those were 1.3%, 7% and 27%, the last mostly in a few cases. Cross-sections typically moved under twofold, but at worst by over 10⁵ (in Ge). By the later, fuller set of those repeats, about one in nine distances between the minima, and one in seven Huang–Rhys factors, moved by 10% or more. Searching 26 crossings in all coordinates changed their barriers by about 20% of their mean, and lowered 5 by over 0.1 eV. In a small cell, VASP's HSE06 repeated 172 sums of the two relaxation energies to 0.3% of their mean in the wider gaps, and to 0.5% in the narrower. In one more it ended in another electronic state, and was 55% higher. A barrier that rests on an extended curve is rough. Searching 61 defects again, with three times the random moves, found a lower state at 7 of their 183 stable charges (4%).", "definitions": "Q is the mass-weighted distance along the straight line from the higher charge's minimum (x = 0) to the lower's (x = 1). A charge's relaxation energy is its energy at the other's structure above its own minimum. Its phonon energy is from the cell's curvature along Q about that minimum, and its Huang–Rhys factor counts the phonons in its relaxation. A barrier on the curves is the least classical energy at which the two states meet, with the carrier at its band's edge. Tunnelling or a crossing off the line can make a real activation energy far lower, and a repulsive centre's field adds to it. Marcus's is (released − λ)²/4λ, for the mean relaxation energy λ, where the two are within twofold. A capture is inverted if it releases more than the final charge's relaxation energy. Light's energies are vertical ones, between the level and that band's edge. They're given where they lie in the gap and both charges keep the carrier on the defect, and don't show that it glows. A width is at half height, for a Gaussian. It takes one vibration along the line for all those in the cell, and so is narrower than they would give wherever soft and stiff ones both take part. A cross-section is for direct capture by many phonons alone, into one final structure, and is the coefficient over √(3kT/m), with the density-of-states mass. It leaves out capture through excited or hydrogen-like states, other vibrations, Auger capture and light, so a real one can be far larger. The carrier is taken to be in its band, though many oxides trap holes by themselves. A host's atom between the sites, with an empty site beside it, has sometimes just swung aside by about 1 Å, with its bonds whole. A small v is a vacancy.", "notes_with_values_in_HSE06_unless_they_name_another_method": ["Some of these results are doubtful; see the notes after them."], "band_gap_eV": {"HSE06": 3.14, "DD-r²SCAN": 3.5, "HISS": 3.68, "r²SCAN": 2.61}, "level_above_valence_band_eV": {"HSE06": 1.66, "DD-r²SCAN": 1.73, "HISS": 1.94, "r²SCAN": 1.23}, "distance_between_the_minima_u½Å": {"HSE06": 2.99, "DD-r²SCAN": 3.1, "HISS": 3.27, "r²SCAN": 2.93}, "longest_move_of_an_atom_Å": {"HSE06": 0.59, "DD-r²SCAN": 0.61, "HISS": 0.64, "r²SCAN": 0.58}, "part_of_each_relaxation_energy_from_ions_beyond_the_cell_eV": 0.09, "states": [{"charge": 3, "net_spin_μB": 0, "structure_in_HSE06": "One O lies on a 4-fold site of C, with 4 Si at 1.86 to 2.29 Å. One N lies on a 4-fold site of C, with 4 Si at 1.84 to 1.95 Å. Those two atoms are 2.91 Å apart.", "relaxation_energy_eV": {"HSE06": 1.14, "DD-r²SCAN": 1.2, "HISS": 1.28, "r²SCAN": 1.1}, "phonon_energy_meV": {"HSE06": 49, "DD-r²SCAN": 49, "HISS": 50, "r²SCAN": 48}, "Huang_Rhys_factor": {"HSE06": 22.0, "DD-r²SCAN": 23.0, "HISS": 25.0, "r²SCAN": 22.0}}, {"charge": 2, "net_spin_μB": 1, "structure_in_HSE06": "One O lies 0.48 Å from a 4-fold site of C, with 3 Si at 1.82 to 1.85 Å. One N lies on a 4-fold site of C, with 4 Si at 1.86 to 1.91 Å. Those two atoms are 3.59 Å apart.", "relaxation_energy_eV": {"HSE06": 0.46, "DD-r²SCAN": 0.57, "HISS": 0.6, "r²SCAN": 0.46}, "phonon_energy_meV": {"HSE06": 45, "DD-r²SCAN": 47, "HISS": 49, "r²SCAN": 44}, "Huang_Rhys_factor": {"HSE06": 9.0, "DD-r²SCAN": 11.0, "HISS": 11.0, "r²SCAN": 9.0}}], "electron_capture": {"reaction": "N_C–O_C(+3) + e⁻ → N_C–O_C(+2)", "centre": "attractive", "energy_released_eV": {"HSE06": 1.48, "DD-r²SCAN": 1.77, "HISS": 1.74, "r²SCAN": 1.37}, "barrier_on_the_curves_eV": {"HSE06": "not found, as the level stops moving", "DD-r²SCAN": "not found, as the level stops moving", "HISS": "not found, as the level stops moving", "r²SCAN": "not found, as the level stops moving"}, "emitted_light_eV": {"HSE06": 1.02, "DD-r²SCAN": 1.2, "HISS": 1.14, "r²SCAN": 0.92}, "absorbed_light_that_frees_the_carrier_eV": {"HSE06": 2.63, "DD-r²SCAN": 2.97, "HISS": 3.02, "r²SCAN": 2.48}, "no_cross_section": "The curves give none."}, "hole_capture": {"reaction": "N_C–O_C(+2) + h⁺ → N_C–O_C(+3)", "centre": "repulsive", "energy_released_eV": {"HSE06": 1.66, "DD-r²SCAN": 1.73, "HISS": 1.94, "r²SCAN": 1.23}, "barrier_on_the_curves_eV": {"r²SCAN": 0.01}, "emitted_light_eV": {"HSE06": 0.51, "DD-r²SCAN": 0.53, "HISS": 0.66, "r²SCAN": 0.13}, "its_width_at_0_K_eV": {"HSE06": 0.4, "DD-r²SCAN": 0.4, "HISS": 0.41}, "absorbed_light_that_frees_the_carrier_eV": {"HSE06": 2.12, "DD-r²SCAN": 2.3, "HISS": 2.54, "r²SCAN": 1.69}, "doubts_on_the_cross_section": "A point charge overstates the repulsion of so heavy or weakly screened a carrier.", "direct_multiphonon_cross_section_at_300_K_cm²": {"HSE06": 9.2e-22, "DD-r²SCAN": 7.5e-22, "HISS": 2e-22}, "its_range_among_the_hybrids_in_decades": 0.7, "in_HSE06": {"coupling_eV_per_u½Å": 0.038, "coupling_taken_at": "N_C–O_C(+2)", "Sommerfeld_factor_at_300_K": 2.2e-05, "coefficient_at_300_K_cm³_per_s": 8.4e-15, "cross_section_cm²": {"150 K": 2.2e-23, "450 K": 7.1e-21}, "its_activation_energy_near_300_K_eV": 0.13}}, "agreement_between_methods": {"the_level_lies": {"in the gap's upper half": "HSE06 and HISS", "in the gap's lower half": "DD-r²SCAN and r²SCAN"}, "the_electron's_capture_is": {"inverted": "HSE06, DD-r²SCAN, HISS and r²SCAN"}, "the_hole's_capture_is": {"inverted": "HSE06, DD-r²SCAN, HISS and r²SCAN"}, "range_of_λ_among_the_hybrids_as_percent_of_its_mean": 16}, "atoms_in_HSE06": {"orbital_that_takes_the_carrier": "By Löwdin's projections at x = 0.4 and one k-point, which can make like atoms differ, it has 30% on Si1 (mostly p), 10% on O1 (mostly s), 10% on Si7 (mostly p) and 7% on Si5 (mostly p), and 8% on the half of the atoms that is furthest from the defect.", "bonds_and_near_distances_that_change_most_Å_from_+3_to_+2": ["Si1–O1 1.855 → 2.587", "Si7–O1 2.291 → 1.835", "Si6–O1 1.975 → 1.824", "Si5–O1 1.957 → 1.847", "Si4–N1 1.945 → 1.871", "C2–Si8 1.928 → 1.880"], "columns": "atom | place at x = 0, in Å from the defect's middle | move to x = 1, in Å | moments at x = 0 and 1, in μB | Bader charges likewise", "nearest_atoms": ["O1 | 1.45 0.02 -0.01 | 0.55 0.15 -0.14 | 0.00 0.10 | -1.68 -1.73", "N1 | -1.45 -0.02 0.01 | -0.12 -0.01 0.01 | 0.00 0.05 | -2.36 -2.40", "Si1 | 0.01 -0.94 0.65 | -0.14 -0.05 0.07 | 0.00 0.42 | 2.96 2.28", "Si2 | -1.49 1.78 0.66 | 0.00 -0.02 -0.01 | 0.00 0.02 | 2.90 2.90", "Si3 | -1.49 -0.02 -1.91 | 0.00 -0.01 0.03 | 0.00 0.01 | 2.90 2.89", "Si4 | -3.05 -0.93 0.65 | -0.04 -0.01 0.00 | 0.00 0.02 | 2.89 2.91", "Si5 | 1.59 1.85 0.67 | 0.07 -0.04 -0.04 | 0.00 0.03 | 2.89 2.91", "Si6 | 1.59 -0.02 -1.99 | 0.08 0.02 0.04 | 0.00 0.02 | 2.88 2.92", "Si7 | 3.35 -1.03 0.72 | -0.09 0.12 -0.09 | 0.00 0.02 | 2.81 2.92", "C1 | 0.07 -0.89 2.49 | -0.06 -0.04 0.07 | 0.00 0.05 | -2.84 -2.87", "C2 | 4.68 -0.02 0.01 | 0.06 0.01 0.00 | 0.00 0.00 | -2.84 -2.86", "Si8 | 6.26 -0.93 0.65 | 0.00 0.01 -0.01 | 0.00 0.00 | 2.85 2.87"]}, "curves_in_HSE06": {"columns": "x | Q in u½Å | the cell's energy in eV above its own minimum, of N_C–O_C(+3) | of N_C–O_C(+2). Brackets mark a point that the curve leaves out, as one charge's electrons are changing their state there or before it, and a dash one that wasn't obtained.", "points": ["-0.64 | -1.93 | 2.685 | 2.826", "-0.53 | -1.58 | 1.469 | 1.662", "-0.39 | -1.17 | 0.636 | 0.887", "-0.29 | -0.88 | 0.311 | 0.601", "0.00 | 0.00 | 0.000 | 0.371", "0.20 | 0.60 | 0.074 | 0.423", "0.40 | 1.20 | 0.239 | 0.413", "0.60 | 1.80 | 0.455 | 0.260", "0.80 | 2.40 | 0.720 | 0.079", "1.00 | 2.99 | 1.054 | 0.000", "1.28 | 3.82 | 1.697 | 0.190", "1.48 | 4.44 | 2.374 | 0.619", "1.71 | 5.13 | 3.367 | 1.411", "1.95 | 5.84 | 4.705 | 2.598"]}, "host_crystal": {"primitive_cell_Å": ["3.0779 0.0000 0.0000", "-1.5390 2.6655 0.0000", "0.0000 0.0000 10.0772"], "supercell_matrix": [[0, 4, 0], [2, -1, -1], [-5, -2, 0]], "nearest_image_Å": 12.3, "means_over_directions_in_r²SCAN": {"optical_permittivity": 6.64, "static_permittivity": 10.0, "mean_longitudinal_optical_phonon_meV": 121}, "masses_of_one_band_and_valley_in_HSE06": {"electron": {"density_of_states": 0.35, "harmonic_mean": 0.34}, "hole": {"density_of_states": 1.6, "harmonic_mean": 0.68}}}, "notes_on_the_results": {"notes_with_values_in_HSE06_unless_they_name_another_method": ["In the search for starts this pair at +3 and +2 lay above its separated parts at every Fermi level, so there it isn't bound, and would last only while they can't move.", "In HSE06, DD-r²SCAN, HISS and r²SCAN the level stops moving along the line before it reaches the conduction band. An excited state, which an extended curve may follow, or other motions could still take it there, so this doesn't show that electrons are captured slowly.", "In HSE06, DD-r²SCAN, HISS and r²SCAN the carrier moves to other atoms on the way to the conduction band, and the curves follow it. Its first orbital might still reach the band.", "In DD-r²SCAN an atom moves by over 0.6 Å, so one straight vibration describes the change only roughly.", "In HISS a curve has a hump between the minima, so the straight line is a poor path, and its barriers, phonon energies and cross-sections may be far off."]}, "run_times": ["HSE06 relaxation and search for lower electronic states in our DFT code, 3 runs (160 atoms): 25 to 43 s each on one H100.", "HSE06 in our DFT code: both charges' relaxations, the points of both curves, and the searches for lower electronic states (160 atoms): 242 s on one H100.", "HSE06 relaxation of the perfect supercell, and band edges in the primitive cell, in our DFT code (160 atoms): 17 s on one H200.", "HSE06 electron–phonon couplings with the band edges in our DFT code (160 atoms): 104 s on one H100.", "DD-r²SCAN in our DFT code: both charges' relaxations, the points of both curves, and the searches for lower electronic states (160 atoms): 307 s on one H100.", "DD-r²SCAN relaxation of the perfect supercell, and band edges in the primitive cell, in our DFT code (160 atoms): 22 s on one H200.", "HISS in our DFT code: both charges' relaxations, the points of both curves, and the searches for lower electronic states (160 atoms): 279 s on one H100.", "HISS relaxation of the perfect supercell, and band edges in the primitive cell, in our DFT code (160 atoms): 24 s on one H200.", "r²SCAN in our DFT code: both charges' relaxations, the points of both curves, and the searches for lower electronic states (160 atoms): 1,543 s on 32 vCPUs (AMD EPYC 9755).", "r²SCAN relaxation of the perfect supercell, and band edges in the primitive cell, in our DFT code (160 atoms): 27 s on 32 vCPUs (AMD EPYC)."]}